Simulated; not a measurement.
{"formula": "MnAl2O4", "space_group": "Imma", "property": "magnetic ordering temperature, exchange couplings and magnons", "method": {"name": "r²SCAN linear response, with a classical Monte Carlo", "program": "The DFT code and UppASD 6.0.2"}, "notes": ["The spins are turned slightly, with all the electrons free to relax, and the energy is mapped on E = −Σ J e·e over pairs of unit vectors, so a positive J favours parallel spins.", "The magnons are from linear spin-wave theory without anisotropy.", "The response leaves out the U with which the crystal was relaxed.", "The Curie–Weiss temperature is much rougher than an ordering temperature, and can have the wrong sign where couplings compete.", "A coupling's neighbours are the number of such pairs that an atom of its first site has, on average.", "With the same couplings, quantum spins S would have mean-field and Curie–Weiss temperatures (S + 1)/S times as large as these classical ones.", "The remaining notes are on the crystal's structure and ground state.", "In our tests on oxides of divalent Mn or Ni, the gap in r²SCAN with a U was mostly too narrow, by up to 1.8 eV.", "r²SCAN+U can choose the wrong magnetic order, or give one to a crystal that really has none."], "structure": {"cell": {"a": 5.682, "b": 5.88, "c": 8.263}, "sites": [["Mn", "4c", 0.25, 0.25, 0.25], ["Al", "4a", 0, 0, 0], ["Al", "4e", 0, 0.25, 0.6381], ["O", "8h", 0, 0.0119, 0.7714], ["O", "8i", 0.236, 0.25, 0.9915]], "relaxed_in": "r²SCAN+U (U = 1.7 eV on Mn)", "starting_structure": "a guess, made by putting other elements into another crystal's structure, and relaxing or resizing it with learned potentials"}, "values": {"neel_temperature_K": 97, "mean_field_temperature_K": 264, "curie_weiss_temperature_K": -284, "model_keeps_the_order": true, "magnon_bandwidth_meV": 29, "fastest_magnon_speed_km_per_s": 13, "slowest_magnon_speed_km_per_s": 2.7, "mean_spins_with_what_they_induce_μB": {"Mn": 4.96}, "chief_couplings": [{"pair": "Mn–Mn", "distance_Å": 2.84, "neighbours": 2, "spins": "opposed", "J_meV": -31.0}, {"pair": "Mn–Mn", "distance_Å": 5.81, "neighbours": 4, "spins": "opposed", "J_meV": -1.3}, {"pair": "Mn–Mn", "distance_Å": 5.81, "neighbours": 4, "spins": "opposed", "J_meV": -0.6}, {"pair": "Mn–Mn", "distance_Å": 5.88, "neighbours": 2, "spins": "parallel", "J_meV": -1.2}]}, "measured": ["Measured on MnAl2O4 (spinel, Fd-3m): Curie-Weiss temperature -143 K (6% Mn on B site, magnetic susceptibility).", "Measured on MnAl2O4 (Fd-3m): Curie-Weiss temperature -139 K (by SQUID magnetometry, on a single crystal).", "Measured on MnAl2O4 (spinel, Fd-3m): Curie-Weiss temperature -143 K.", "Measured on MnAl2O4 (spinel, Fd-3m): Néel temperature 40 K.", "Measured on MnAl2O4 (spinel, Fd-3m): Néel temperature 40 K (6% Mn on B site)."], "ground_state": {"method": "r²SCAN+U", "program": "dft", "energy_above_hull_meV_per_atom": 125, "magnetic_order": "antiferromagnetic"}, "notes_on_the_results": {"notes": ["In this calculation it is an insulator.", "All of one atom's couplings add up to: Mn +68.4 meV. In such a sum each counts as positive where it favours this order. The model fades them out between 7 and 14 Å, and each sum is of the faded ones, though the chief couplings are given whole. In the model, parallel spins lie 71 meV per spin above this order, with the structure held.", "In the model this order is stable against every small turn, so no spiral, canting or other order lies lower.", "The response is on a k-mesh of 64 points, with a smearing of 0.05 eV.", "For Cr, Mn, Fe and Ni, r²SCAN's couplings are usually too strong (judging by Alaei et al., arXiv:2504.15764). Classical spins order too low, which partly hides that in the temperature.", "The remaining notes are on the crystal's structure and ground state.", "The crystal lies 125 meV per atom above another structure of this formula, one from the Materials Project in space group Fd-3m."]}, "run_times": {"this_property": ["r²SCAN single point (28 atoms, 72 k-points, spin-polarised, light settings): 5 s on 16 vCPUs (Intel Xeon).", "r²SCAN single point with exchange couplings (28 atoms, 64 k-points, spin-polarised): 3.7 min on 16 vCPUs (Intel Xeon).", "UppASD, classical Heisenberg Monte Carlo temperature scan with the model's ground state and spin waves (4 spins and 324 couplings per cell, supercells of some thousands of spins): 97 s on 2 vCPUs (Intel Xeon).", "Together these used 64 vCPU-minutes."]}}